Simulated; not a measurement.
{"formula": "Rh6PtAl", "space_group": "C2/m", "property": "plasma frequency and Fermi velocity", "method": {"name": "r²SCAN", "program": "The DFT code and BoltzTraP2 26.3.1", "known_error": "In our tests on 28 metals, its plasma frequencies missed the measured ones by 13% in the median and were mostly too high, most of all in the magnets Fe and FeSn, at 1.7 and 2.6 times the measured."}, "notes": ["BoltzTraP2 interpolated the bands from 12751 irreducible k-points. The sums over the Fermi surface are at 300 K, without spin–orbit coupling. The plasma frequency is Drude's, unscreened. All electrons are taken to have one mean free path λ, which isn't calculated. Correlations that make electrons heavier are left out."], "values": {"plasma_frequency_eV": 3.63, "rms_fermi_velocity_1e5_m_per_s": 2.53, "resistivity_times_mean_free_path_1e-16_ohm_m2": 10.7, "lowest_plasma_frequency_eV": 3.23, "highest_plasma_frequency_eV": 3.82, "resistivity_times_mean_free_path_along_best_axis_1e-16_ohm_m2": 9.59, "resistivity_times_mean_free_path_along_worst_axis_1e-16_ohm_m2": 12.9}, "structure": {"cell": {"a": 8.51, "b": 3.829, "c": 7.653, "beta": 116.98}, "sites": [["Rh", "4i", 0.2453, 0, 0.8673], ["Rh", "4i", 0.2517, 0, 0.3787], ["Rh", "4i", 0.5, 0, 0.2534], ["Pt", "2a", 0, 0, 0], ["Al", "2c", 0, 0, 0.5]], "relaxed_in": "r²SCAN", "starting_structure": "a calculated one from the Alexandria database"}, "ground_state": {"method": "r²SCAN", "program": "dft", "energy_above_hull_meV_per_atom": 46, "magnetic_order": "none"}, "notes_on_the_results": {"notes": ["The plasma frequency is 3.82 eV at 3° from [10−1], 3.80 along b and 3.23 at 10° from [101], with a root mean square of 3.63. On their own k-mesh, these sums have 1.09 states per eV and atom at the Fermi level.", "The resistivity times λ is 9.59 × 10⁻¹⁶ Ω m² at 3° from [10−1], 10.2 along b and 12.9 at 10° from [101], with a harmonic mean of 10.7."]}, "run_times": {"this_property": ["r²SCAN single point with band energies, 22 runs (8 atoms, 400 k-points): from 12 s (bands at 202 k-points) to 37 s (bands at 1,275 k-points) on 16 vCPUs (AMD EPYC), summing to 6.6 min.", "BoltzTraP2, band interpolation and Boltzmann transport, 3 runs (8 atoms, 8 bands): from 3 s (202 irreducible k-points) to 12 s (1,440 irreducible k-points) on 4 vCPUs (AMD EPYC), summing to 18 s.", "BoltzTraP2, band interpolation and Boltzmann transport, 2 runs (8 atoms, 8 bands): 52 s (4,437 irreducible k-points) and 7.0 min (12,751 irreducible k-points) on 32 vCPUs.", "Together these used 6.0 vCPU-hours."]}}